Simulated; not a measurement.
{"formula": "Cs3CuBr5", "space_group": "I422", "property": "relaxed structure and formation energy", "method": {"name": "r²SCAN+U+rVV10 (U = 3 eV on Cu)", "program": "dft", "known_error": "On oxides, oxysalts and halides of mono- and divalent Cu in our tests, each left out of the fit of its elements' energies, it missed measured formation enthalpies by 0.02 eV per atom on average. Its competing phases and elements may have used any of our builds. Put on one zero, their energies agreed within 0.13 meV per atom in nine of ten, but about one magnetic run in fifty ended in another state."}, "notes": ["A learned potential took the relaxation's first steps, and DFT finished it. No distortion of lower symmetry was looked for, except any that an order of spins or orbitals brings, so the crystal may be unstable against one.", "The hull is built from a list of measured and predicted phases of these elements, in the same method. Most of those were relaxed by a learned potential and then loosely by DFT, which in a few left the potential's cell as it was.", "The energies of the metals with a U, and of O₂, F₂ and Cl₂, each have a shift that is fitted to measured formation enthalpies.", "A label such as Cs1 counts that element's sites, in the structure's order.", "The formation energy is relative to bcc Cs, Cu's fitted energy and solid Br₂.", "In our tests on five chlorides and bromides, the gap in r²SCAN with a U was up to 1.5 eV too narrow.", "r²SCAN+U+rVV10 can choose the wrong magnetic order, or give one to a crystal that really has none.", "With a U, an order of the d orbitals can distort a crystal far more than it really does."], "caution": "Some of these results are doubtful; see the notes after them.", "values": {"formation_energy_eV_per_atom": -1.524, "energy_above_hull_meV_per_atom": 17, "band_gap_eV": 0.64, "gap_is_direct": false, "least_direct_gap_eV": 0.67, "density_g_per_cm3": 4.21, "volume_Å3_per_atom": 37.75, "magnetic_order": "ferromagnetic", "kind_of_order_is_decided_in_this_method": false, "net_moment_μB_per_formula_unit": 1.0, "dimensions_of_bonding": 3, "is_polar": false, "nearest_neighbours_Å": {"Cu–Br": 2.38, "Cs–Br": 3.54}, "neighbours": {"Cs1": "10 Br (2 at 3.66 and 8 at 4.06 Å)", "Cs2": "10 Br (8 at 3.78 and 2 at 4.01 Å)", "Cs3": "8 Br at 3.54 to 3.80 Å", "Cu": "4 Br at 2.38 Å [CuBr₄ tetrahedron, angles 104 to 119°]", "Br1": "6 Cs (4 at 3.54, 1 at 3.66 and 1 at 4.01 Å)", "Br2": "1 Cu at 2.38 Å and 5 Cs at 3.56 to 4.06 Å"}, "lowest_mixture_of_other_formulas": [{"formula": "CsCuBr3", "space_group": "C222_1", "share_of_atoms": 0.556, "formation_energy_eV_per_atom": -1.125, "structure_is_from": "the Materials Project"}, {"formula": "CsBr", "space_group": "Pm-3m", "share_of_atoms": 0.444, "formation_energy_eV_per_atom": -2.06, "structure_is_from": "the Materials Project"}], "energy_above_that_mixture_meV_per_atom": 17}, "structure": {"cell": {"a": 9.414, "c": 15.333}, "sites": [["Cs", "2a", 0, 0, 0], ["Cs", "2b", 0, 0, 0.5], ["Cs", "8j", 0.1602, 0.6602, 0.25], ["Cu", "4c", 0, 0.5, 0], ["Br", "4e", 0, 0, 0.2388], ["Br", "16k", 0.1276, 0.3468, 0.4045]], "relaxed_in": "r²SCAN+U+rVV10 (U = 3 eV on Cu)", "before_relaxation": {"source": "a calculated one from the Alexandria database", "space_group": "I4/mcm", "cell": {"a": 9.813, "c": 15.499}, "sites": [["Cs", "4a", 0, 0, 0.25], ["Cs", "8h", 0.1641, 0.6641, 0], ["Cu", "4b", 0, 0.5, 0.25], ["Br", "4c", 0, 0, 0], ["Br", "16l", 0.1366, 0.6366, 0.346]]}}, "notes_on_the_results": {"notes": ["The lowest orders that were compared lie within 1 meV per magnetic atom of each other, so in this method the crystal would order only below about 10 K, if at all, unless other pairs of spins couple more strongly.", "The crystal's relaxation began in space group I4/mcm with 18 atoms in the primitive cell, and didn't keep that symmetry.", "No other structure of this formula was found to lie lower.", "The magnetic order is undecided, since the lowest states are too close to rank with confidence.", "Occupations of the d shells' natural orbitals, out of 1 for each spin, with U = 3 eV on Cu: Cu, majority 1.00 × 5 and minority 1.00 × 4, 0.51.", "The electrons with a U may settle in several states, and this is the lowest that a search found in this cell. The orbitals with a U have less symmetry than the starting structure, and the atoms were free to follow.", "The band gap runs from the top of the valence bands at a point near k = (0, 0, 0.15) in the majority spin to the bottom of the conduction bands at the zone-boundary point k = (0, 0, 1) in the other. The least direct gap within one spin lies at the zone-boundary point k = (0, 0, 1). Here k is in the reciprocal axes of the conventional cell."]}, "run_times": {"relaxation_and_ground_state": ["The learned potential PET-MAD, first guess at the structure, which DFT may not use (18 atoms): 14 s on 4 vCPUs (Intel Xeon).", "r²SCAN+U+rVV10 single point (18 atoms, 16 k-points, spin-polarised): 94 s on 4 vCPUs (AMD EPYC).", "r²SCAN+U+rVV10 search for the lowest filling of the orbitals, 3 runs (18 atoms, 9 k-points, spin-polarised, light settings): 24 s to 5.2 min each on 4 vCPUs, summing to 6.5 min.", "r²SCAN+U+rVV10 single point, 10 runs (18 atoms): from 7 s (16 k-points, light settings) to 34 s (16 k-points, spin-polarised) on 4 vCPUs, summing to 3.7 min.", "r²SCAN+U+rVV10 single point, 7 runs (spin-polarised): from 8 s (18 atoms, 32 k-points, light settings) to 31 s (18 atoms, 4×4×4 k-mesh) on 16 vCPUs, summing to 2.4 min.", "r²SCAN+U+rVV10 relaxation, 6 runs (spin-polarised): from 19 s (18 atoms, 3×3×3 k-mesh, 2 steps) to 1.7 min (36 atoms, 32 k-points, 2 steps) on 16 vCPUs, summing to 4.5 min.", "r²SCAN+U+rVV10 single point with band energies, 3 runs (18 atoms, 4×4×4 k-mesh, spin-polarised): from 13 s (bands at 5 k-points) to 46 s (bands at 20 k-points) on 16 vCPUs, summing to 86 s.", "Together these used 3.0 vCPU-hours."]}}